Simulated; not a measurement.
{"property": "hyperfine couplings of a paramagnetic defect, as ESR and ENDOR would see them", "host": "silicon", "formula": "Si", "defect": "S on a site of Si next to Te on a site of Si", "symbol": "S_Si–Te_Si", "charge": 1, "spin_S": "1/2", "method": "Every coupling is calculated by DFT, and not measured, in the plane-wave PAW program VASP 6.6.1 (a patched build), with the tensors as in Szász, Hornos, Marsman and Gali (Phys. Rev. B 88, 075202). Each is under its method's name: the screened hybrid HSE06; DD-PBE0, an unscreened hybrid with a share of 1/ε∞ = 0.089 of exact exchange (with ε∞ from HSE06 in our DFT code); the meta-GGA r²SCAN; or the GGA PBEsol. With less exact exchange a trapped carrier tends to spread further. The cell has 216 sites, on r²SCAN's lattice from our DFT code, with the Γ point alone, a cutoff of 280 eV and the PAW files S_GW, Si_GW and Te_GW. The starting structure and the spin came from an earlier search over sites, shapes and spins, in r²SCAN and HSE06 in our DFT code. That state was first relaxed more tightly in HSE06 in that program. HSE06 relaxed it at that spin, aiming at forces under 0.05 eV/Å. Each method was then made self-consistent at that one structure and spin, from HSE06's orbitals. To show the one k-point's error, which is probably smaller in the hybrids, PBEsol was also run on a 2×2×2 Monkhorst–Pack mesh. It leaves out the frozen core's polarisation at S, Si and Te. The calculation is scalar-relativistic, with no spin–orbit coupling, and so has no g shift and no orbital term. It has no vibrations either. Nuclear spins, moments and abundances are from EasySpin's table, after Stone (IAEA INDC(NDS)-0658 and 0650).", "lab_check": "For nuclei other than transition-metal guests' own, the method passed its check against 73 measured couplings of 45 centres: HSE06's median error in a coupling's size was 7%, with 65 within 30%. DD-PBE0's was 7%, r²SCAN's 10% and PBEsol's 19%. HSE06's median error in 16 measured quadrupole couplings' sizes was 8%, and 58 of 71 centres had the point group of their source's model. Signs weren't checked, and many of the measured values were read from abstracts or from others' tables. Another 8 measured centres have no finished calculation.", "known_error": "In tests in HSE06 on a few centres, the largest coupling of the atom with the most spin changed by up to 7% in a cell twice as large (5 centres, in SiC, AlN, Si₃N₄ and HfO₂), by up to 3% with a higher cutoff and finer grids (9 centres), and by under 1% when relaxed further (10). In the first two of those tests, weaker couplings changed by up to 11% and 6%. All of those were at the Γ point. For five more centres in smaller cells of InGaZnO₄, In₂O₃ and ZnO, three of them at a mean-value point, the higher cutoff and finer grids changed none by over 4%. In narrower gaps the spin reaches further, and the errors are larger: for Se⁺ in Si, in PBEsol, 512 sites on a mesh changed the nearest Si's coupling by about 20%, and a weaker one by over a factor of two. Each PAW file was tested on a few small radicals or free ions, against all-electron X2C in PySCF in the same functional, with the coupling's operator by our own code. Each isotope below has VASP's error in a for the worst test with s-like spin, and for the worst with pure p or d spin, whose a comes from polarisation alone, where there was such a test. Those errors are percentages of the all-electron HSE06 value, and a positive one lies on the side away from zero. With p or d spin, much of r²SCAN's and PBEsol's difference from HSE06 in a is this error in the core's treatment, so b and the atoms' spins compare the functionals more fairly. The field gradients weren't tested in that way. Quadrupole couplings of B, Zn, Ga, Ge and In may be somewhat off. Searching 61 defects again, with three times the random moves, found a lower state at 7 of their 183 stable charges (4%).", "definitions": "Couplings are for H = S·A·I, with the state's whole spin S, and include the sign of the isotope's magnetic moment. The isotropic part a is the contact term. The axial part b is half of the dipolar principal value of largest size, so an axial tensor has a + 2b along its axis and a − b across it. At g = 2, 28.0 MHz splits a line by 1 mT. Vzz is the electric field gradient's principal value of largest size, and η is |Vxx − Vyy|/|Vzz|. In the methods other than HSE06, b and Vzz are from the principal values whose axes lie nearest to HSE06's. An atom's spin is the net spin, in electrons, of all the space that is nearer to it than to any other atom, so a vacancy's is shared among its neighbours. The parts by angular momentum are those within its PAW sphere, which misses much of a diffuse orbital and can take in some of a neighbour's. Places are in Å from the defect's middle. They and the axes are in the Cartesian frame of the primitive cell below. A small v is a vacancy.", "notes": ["In HSE06 23% of the net spin lies on the half of the cell's atoms that are furthest from the defect and from its main spins, so its couplings probably depend on the cell's size.", "In PBEsol on the mesh a level is partly filled, or a filled one lies above an empty one, so there the state isn't a gapped ground state at this spin.", "In PBEsol the largest coupling of the atom with the most spin differs between the one k-point and the mesh by 26% of the larger, so the other methods' values may be rough too."], "structure_in_HSE06": {"in_words": "One S lies 0.81 Å from a 4-fold site of Si, with 3 Si at 2.30 Å. One Te lies on a 4-fold site of Si, with 3 Si at 2.56 Å and 1 S at 3.21 Å. Those two atoms are 3.21 Å apart.", "atoms_as_element_x_y_z_spin": ["S -0.93 0.93 0.93 0.03", "Te 0.93 -0.93 -0.93 0.01", "Si -1.93 1.93 -0.89 0.08", "Si 0.89 1.93 1.93 0.08", "Si -1.93 -0.89 1.93 0.08", "Si -0.53 -2.42 -2.42 0.02", "Si 2.42 -2.42 0.53 0.02", "Si 2.42 0.53 -2.42 0.02"]}, "spin_on_all_atoms_by_element": {"HSE06": {"S": 0.03, "Si": 0.96, "Te": 0.01}, "DD-PBE0": {"S": 0.03, "Si": 0.96, "Te": 0.01}, "r²SCAN": {"S": 0.03, "Si": 0.96, "Te": 0.01}, "PBEsol": {"S": 0.03, "Si": 0.96, "Te": 0.01}, "PBEsol on the mesh": {"S": 0.03, "Si": 0.95, "Te": 0.01}}, "isotopes": {"¹²⁵Te": {"I": "1/2", "γ/2π_MHz/T": -13.545, "natural_abundance_percent": 7.07, "tests_on_radicals": {"with s-like spin": {"all_electron_a_in_HSE06_MHz": -3150, "VASP's_error_percent": {"HSE06": -4, "r²SCAN": -17, "PBEsol": 0}}, "with pure p spin": {"all_electron_a_in_HSE06_MHz": 307, "VASP's_error_percent": {"HSE06": 92, "r²SCAN": 212, "PBEsol": 50}}, "VASP's_error_in_b_in_HSE06_percent": 3}}, "³³S": {"I": "3/2", "γ/2π_MHz/T": 3.272, "Q_barn": -0.0678, "natural_abundance_percent": 0.76, "tests_on_radicals": {"with s-like spin": {"all_electron_a_in_HSE06_MHz": 230, "VASP's_error_percent": {"HSE06": 1, "r²SCAN": -3, "PBEsol": 3}}, "with pure p spin": {"all_electron_a_in_HSE06_MHz": 34.3, "VASP's_error_percent": {"HSE06": -1, "r²SCAN": -18, "PBEsol": 18}}, "VASP's_error_in_b_in_HSE06_percent": 0}}, "²⁹Si": {"I": "1/2", "γ/2π_MHz/T": -8.465, "natural_abundance_percent": 4.6832, "tests_on_radicals": {"with s-like spin": {"all_electron_a_in_HSE06_MHz": -416, "VASP's_error_percent": {"HSE06": 1, "r²SCAN": -5, "PBEsol": 2}}, "with pure p spin": {"all_electron_a_in_HSE06_MHz": -145, "VASP's_error_percent": {"HSE06": 3, "r²SCAN": -15, "PBEsol": 8}}, "VASP's_error_in_b_in_HSE06_percent": -1}}}, "about_the_shells": "No symmetry was imposed on the runs. The approximate point group has those of the crystal's operations that keep the nearby atoms within 0.07 Å (0.2 Å in a flexible network, if its bonds match), and the main spins and their couplings within 15%, in HSE06 or on a mesh if one was run. Spins and tensors are averaged over it, since the supercell and its k-point often have less symmetry than the defect. Where they split like nuclei by more than that, the group found is too low. A shell is the nuclei of one element that lie about as far from the defect's middle and whose principal values match within about 5% of the largest, by symmetry or by chance. Its values are their mean, and its place, neighbours and axis are those of one of them. Only the defect's own atoms, those with the most spin and the most strongly coupled are given, and none that lies nearly as close to the defect's image in the next cell. The values are for one frozen structure, whose spin can be gathered on fewer atoms than ESR finds. A real centre that hops or tunnels between like distortions shows their average, and one on another of the host's sites may differ.", "approximate_point_group": "C3v", "shells": [{"nucleus": "¹²⁵Te", "count": 1, "role": "the defect's own", "place_Å": "0.93 -0.93 -0.93", "from_the_nearest_atom_with_the_most_spin_Å": 4.03, "neighbours": "3 Si at 2.56 Å", "spin_on_each_atom": {"HSE06": 0.012, "DD-PBE0": 0.013, "r²SCAN": 0.011, "PBEsol": 0.014, "PBEsol on the mesh": 0.015}, "spin_in_its_sphere_in_HSE06": {"s": 0.009, "p": -0.004, "d": 0.002}, "isotropic_a_MHz": {"HSE06": -718, "DD-PBE0": -691, "r²SCAN": -679, "PBEsol": -647, "PBEsol on the mesh": -525}, "axial_b_MHz": {"HSE06": -6.55, "DD-PBE0": -5.41, "r²SCAN": -8.22, "PBEsol": -3.53, "PBEsol on the mesh": -5.69}, "principal_values_in_HSE06_MHz": [-731, -711, -711], "axis_of_b_in_HSE06": "0.58 -0.58 -0.58"}, {"nucleus": "³³S", "count": 1, "role": "the defect's own", "place_Å": "-0.93 0.93 0.93", "from_the_nearest_atom_with_the_most_spin_Å": 2.3, "neighbours": "3 Si at 2.30 Å", "spin_on_each_atom": {"HSE06": 0.028, "DD-PBE0": 0.029, "r²SCAN": 0.025, "PBEsol": 0.029, "PBEsol on the mesh": 0.033}, "spin_in_its_sphere_in_HSE06": {"s": 0.027, "p": -0.007, "d": 0.003}, "isotropic_a_MHz": {"HSE06": 149, "DD-PBE0": 135, "r²SCAN": 140, "PBEsol": 107, "PBEsol on the mesh": 120}, "axial_b_MHz": {"HSE06": 2.07, "DD-PBE0": 1.69, "r²SCAN": 2.19, "PBEsol": 1.26, "PBEsol on the mesh": 1.23}, "principal_values_in_HSE06_MHz": [153, 147, 147], "axis_of_b_in_HSE06": "0.58 -0.58 -0.58", "quadrupole_coupling_eQVzz/h_MHz": {"HSE06": 31.1, "DD-PBE0": 29.9, "r²SCAN": 30.2, "PBEsol": 27.8, "PBEsol on the mesh": 29.2}, "η_in_HSE06": 0.0}, {"nucleus": "²⁹Si", "count": 3, "role": "the one with the most spin in HSE06", "place_Å": "0.89 1.93 1.93", "neighbours": "1 S at 2.30 Å and 3 Si at 2.33 to 2.35 Å", "spin_on_each_atom": {"HSE06": 0.083, "DD-PBE0": 0.078, "r²SCAN": 0.084, "PBEsol": 0.065, "PBEsol on the mesh": 0.068}, "spin_in_its_sphere_in_HSE06": {"s": 0.003, "p": 0.027, "d": 0.001}, "isotropic_a_MHz": {"HSE06": -26.1, "DD-PBE0": -21.8, "r²SCAN": -31.8, "PBEsol": -15.9, "PBEsol on the mesh": -26.0}, "axial_b_MHz": {"HSE06": -8.47, "DD-PBE0": -8.14, "r²SCAN": -8.77, "PBEsol": -6.79, "PBEsol on the mesh": -6.95}, "principal_values_in_HSE06_MHz": [-43.1, -17.8, -17.5], "axis_of_b_in_HSE06": "0.57 0.58 0.58"}, {"nucleus": "²⁹Si", "count": 3, "place_Å": "-4.56 -0.90 -0.90", "from_the_nearest_atom_with_the_most_spin_Å": 3.86, "neighbours": "4 Si at 2.35 to 2.36 Å", "spin_on_each_atom": {"HSE06": 0.009, "DD-PBE0": 0.008, "r²SCAN": 0.009, "PBEsol": 0.008, "PBEsol on the mesh": 0.009}, "spin_in_its_sphere_in_HSE06": {"s": 0.002, "p": 0.001}, "isotropic_a_MHz": {"HSE06": -19.1, "DD-PBE0": -17.4, "r²SCAN": -18.2, "PBEsol": -15.9, "PBEsol on the mesh": -14.6}, "axial_b_MHz": {"HSE06": -0.63, "DD-PBE0": -0.57, "r²SCAN": -0.71, "PBEsol": -0.46, "PBEsol on the mesh": -0.54}, "principal_values_in_HSE06_MHz": [-20.4, -18.6, -18.4], "axis_of_b_in_HSE06": "0.75 -0.47 -0.47"}, {"nucleus": "²⁹Si", "count": 6, "place_Å": "-1.82 4.53 -3.60", "from_the_nearest_atom_with_the_most_spin_Å": 3.76, "neighbours": "4 Si at 2.35 to 2.37 Å", "spin_on_each_atom": {"HSE06": 0.012, "DD-PBE0": 0.012, "r²SCAN": 0.011, "PBEsol": 0.011, "PBEsol on the mesh": 0.01}, "spin_in_its_sphere_in_HSE06": {"s": 0.002, "p": 0.001, "d": 0.001}, "isotropic_a_MHz": {"HSE06": -16.7, "DD-PBE0": -15.8, "r²SCAN": -16.4, "PBEsol": -14.1, "PBEsol on the mesh": -10.9}, "axial_b_MHz": {"HSE06": -0.74, "DD-PBE0": -0.7, "r²SCAN": -0.8, "PBEsol": -0.6, "PBEsol on the mesh": -0.49}, "principal_values_in_HSE06_MHz": [-18.2, -16.5, -15.5], "axis_of_b_in_HSE06": "0.93 -0.05 0.37"}, {"nucleus": "²⁹Si", "count": 6, "place_Å": "-0.46 -4.97 5.90", "from_the_nearest_atom_with_the_most_spin_Å": 5.88, "neighbours": "4 Si at 2.35 to 2.37 Å", "spin_on_each_atom": {"HSE06": 0.008, "DD-PBE0": 0.008, "r²SCAN": 0.008, "PBEsol": 0.007, "PBEsol on the mesh": 0.008}, "spin_in_its_sphere_in_HSE06": {"s": 0.002, "p": 0.001}, "isotropic_a_MHz": {"HSE06": -15.6, "DD-PBE0": -14.9, "r²SCAN": -14.7, "PBEsol": -14.3, "PBEsol on the mesh": -13.1}, "axial_b_MHz": {"HSE06": -0.47, "DD-PBE0": -0.45, "r²SCAN": -0.49, "PBEsol": -0.35, "PBEsol on the mesh": -0.43}, "principal_values_in_HSE06_MHz": [-16.6, -15.3, -15.1], "axis_of_b_in_HSE06": "0.83 -0.49 0.28"}, {"nucleus": "²⁹Si", "count": 3, "place_Å": "-5.93 5.93 0.47", "from_the_nearest_atom_with_the_most_spin_Å": 5.82, "neighbours": "4 Si at 2.34 to 2.36 Å", "spin_on_each_atom": {"HSE06": 0.004, "DD-PBE0": 0.004, "r²SCAN": 0.004, "PBEsol": 0.004, "PBEsol on the mesh": 0.004}, "spin_in_its_sphere_in_HSE06": {"s": 0.001, "p": 0.001}, "isotropic_a_MHz": {"HSE06": -13.6, "DD-PBE0": -13.3, "r²SCAN": -13.2, "PBEsol": -13.5, "PBEsol on the mesh": -11.4}, "axial_b_MHz": {"HSE06": -0.32, "DD-PBE0": -0.35, "r²SCAN": -0.38, "PBEsol": -0.39, "PBEsol on the mesh": -0.27}, "principal_values_in_HSE06_MHz": [-14.2, -13.3, -13.2], "axis_of_b_in_HSE06": "0.71 -0.71 -0.07"}, {"nucleus": "²⁹Si", "count": 3, "place_Å": "2.42 -2.42 0.53", "from_the_nearest_atom_with_the_most_spin_Å": 4.81, "neighbours": "3 Si at 2.33 to 2.35 Å and 1 Te at 2.56 Å", "spin_on_each_atom": {"HSE06": 0.02, "DD-PBE0": 0.02, "r²SCAN": 0.021, "PBEsol": 0.02, "PBEsol on the mesh": 0.017}, "spin_in_its_sphere_in_HSE06": {"p": 0.005}, "isotropic_a_MHz": {"HSE06": -2.75, "DD-PBE0": -2.5, "r²SCAN": -4.03, "PBEsol": -2.55, "PBEsol on the mesh": -6.29}, "axial_b_MHz": {"HSE06": -1.88, "DD-PBE0": -1.96, "r²SCAN": -2.11, "PBEsol": -1.96, "PBEsol on the mesh": -1.4}, "principal_values_in_HSE06_MHz": [-6.51, -0.9, -0.84], "axis_of_b_in_HSE06": "0.63 -0.63 0.45"}], "agreement_between_methods": {"about": "Each is against HSE06. The overlap is 1 − Σ|s − s′|/Σ(|s| + |s′|) over all atoms, and is 1 where their spins are the same. The counts and the mean are over the shells above that have a principal value of 5 MHz or more in HSE06, and the mean is of the changes' sizes, in the principal value whose axis lies nearest to that of HSE06's largest.", "DD-PBE0": {"overlap_of_the_atoms'_spins": 0.98, "shells_with_the_same_sign_of_a": "8 of 8", "same_strongest_shell": true, "mean_change_in_the_largest_principal_value_percent": 6}, "r²SCAN": {"overlap_of_the_atoms'_spins": 0.98, "shells_with_the_same_sign_of_a": "8 of 8", "same_strongest_shell": true, "mean_change_in_the_largest_principal_value_percent": 8}, "PBEsol": {"overlap_of_the_atoms'_spins": 0.93, "shells_with_the_same_sign_of_a": "8 of 8", "same_strongest_shell": true, "mean_change_in_the_largest_principal_value_percent": 14}}, "host_crystal": {"space_group": "Fd-3m", "primitive_cell_Å": ["0.0000 2.7221 -2.7221", "-2.7221 -2.7221 0.0000", "0.0000 2.7221 2.7221"], "supercell_matrix": [[-3, -6, -3], [-3, 0, 3], [-3, 0, -3]], "nearest_image_Å": 16.3}, "run_times": ["a rough start in PBEsol or PBEsol+U, an HSE06 relaxation, and the couplings in HSE06 and then in the three other methods, and in PBEsol on a mesh, in VASP (216 atoms): 2,279 s on 32 vCPUs (Intel Xeon)."]}